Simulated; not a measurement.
{"formula": "Y2Rh", "space_group": "C2/m", "property": "Bader charges", "method": {"name": "r²SCAN, with Bader's analysis of the density", "program": "our DFT code", "known_error": "In our tests on over 100 crystals, our DFT code's and VASP's mean charges of an element differed by 0.01 e in the median, and by about 0.3 e at most, in perchlorates, where our DFT code's match a calculation with all the electrons."}, "notes": ["Sites are numbered by element in the order of the structure's list, and are given only where an element's atoms differ by 0.05 e or more.", "A Bader charge is not an oxidation state: in a salt it's usually smaller, and in an alloy it also counts how the atoms share the space.", "Our own script averages the atoms' charges, and gives any maximum of the density on a bond between two like atoms of a non-metal or metalloid to those atoms.", "Electrons between the atoms, as in an electride, count as an atom's unless the density has a maximum there."], "caution": "The crystal's structure or ground state is in some doubt; see the notes after the results.", "structure": {"cell": {"a": 12.066, "b": 3.775, "c": 8.157, "beta": 124.33}, "sites": [["Y", "4i", 0.0809, 0, 0.3825], ["Y", "4i", 0.3285, 0, 0.9174], ["Rh", "4i", 0.3704, 0, 0.306]], "relaxed_in": "r²SCAN", "starting_structure": "a calculated one from the Alexandria database"}, "values": {"mean_charges_e": {"Y": 1.19, "Rh": -2.37}, "charges_of_unlike_sites_e": {"Y1": 1.36, "Y2": 1.01}, "mean_basin_volumes_Å3": {"Y": 21.6, "Rh": 33.5}}, "ground_state": {"method": "r²SCAN", "program": "our DFT code", "energy_above_hull_meV_per_atom": 34, "magnetic_order": "ferromagnetic", "kind_of_order_is_decided_in_this_method": false}, "notes_on_the_results": {"notes": ["The remaining notes are on the crystal's structure and ground state.", "The magnetic order is undecided, since a rougher run with opposed spins, which are slight within the atomic spheres, ended near or below parallel spins and wasn't followed up. DFT often gives a metal weak moments that the real one lacks, so this one's may not be real."]}, "run_times": {"this_property": ["Our DFT code, r²SCAN single point with Bader charges (6 atoms, 648 k-points, spin-polarised): 36 s on 16 vCPUs (AMD EPYC)."]}}